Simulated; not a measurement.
{"formula": "YCu2GaAl", "space_group": "Imm2", "property": "plasma frequency and Fermi velocity", "method": {"name": "r²SCAN", "program": "The DFT code and BoltzTraP2 26.3.1", "known_error": "In our tests on 28 metals, its plasma frequencies missed the measured ones by 13% in the median and were mostly too high, most of all in the magnets Fe and FeSn, at 1.7 and 2.6 times the measured."}, "notes": ["BoltzTraP2 interpolated the bands from 980 irreducible k-points. The sums over the Fermi surface are at 300 K, without spin–orbit coupling. The plasma frequency is Drude's, unscreened. All electrons are taken to have one mean free path λ, which isn't calculated. Correlations that make electrons heavier are left out."], "structure": {"cell": {"a": 3.979, "b": 4.047, "c": 10.56}, "sites": [["Y", "2a", 0, 0, 0], ["Cu", "2a", 0, 0, 0.3869], ["Cu", "2b", 0, 0.5, 0.2511], ["Ga", "2a", 0, 0, 0.6108], ["Al", "2b", 0, 0.5, 0.7568]], "relaxed_in": "r²SCAN", "starting_structure": "a calculated one from the Alexandria database"}, "values": {"plasma_frequency_eV": 5.81, "rms_fermi_velocity_1e5_m_per_s": 6.77, "resistivity_times_mean_free_path_1e-16_ohm_m2": 10.4, "lowest_plasma_frequency_eV": 5.48, "highest_plasma_frequency_eV": 6.16, "resistivity_times_mean_free_path_along_best_axis_1e-16_ohm_m2": 8.99, "resistivity_times_mean_free_path_along_worst_axis_1e-16_ohm_m2": 11.3}, "ground_state": {"method": "r²SCAN", "program": "dft", "energy_above_hull_meV_per_atom": 74, "magnetic_order": "none"}, "notes_on_the_results": {"notes": ["The plasma frequency is 6.16 eV along a, 5.79 along c and 5.48 along b, with a root mean square of 5.81. On their own k-mesh, these sums have 0.48 states per eV and atom at the Fermi level.", "The resistivity times λ is 8.99 × 10⁻¹⁶ Ω m² along a, 11.1 along c and 11.3 along b, with a harmonic mean of 10.4."]}, "run_times": {"this_property": ["r²SCAN single point with band energies, 4 runs (5 atoms, 512 k-points): from 27 s to 70 s (both of those: bands at 320 k-points) on 4 vCPUs (Intel Xeon), summing to 3.1 min.", "r²SCAN single point with band energies (5 atoms, 512 k-points, bands at 980 k-points): 23 s on 16 vCPUs (Intel Xeon).", "BoltzTraP2, band interpolation and Boltzmann transport, 3 runs (5 atoms, 4 bands): from 13 s (980 irreducible k-points) to 17 s (408 irreducible k-points) on 4 vCPUs (AMD EPYC), summing to 47 s.", "Together these used 22 vCPU-minutes."]}}